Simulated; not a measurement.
{"formula": "Y3MnTe", "space_group": "P2_1/m", "property": "altermagnetism and spin splitting", "method": {"name": "r²SCAN+rVV10", "program": "dft", "known_error": "Its classing of a given order agreed with a second analysis for all 137 antiferromagnets in our tests, so it is as sure as the calculated order and structure."}, "notes": ["These values belong to the calculated collinear order, which may well not be the real one, and another order would have others.", "The values leave out spin–orbit coupling.", "The remaining notes are on the crystal's structure and ground state.", "r²SCAN+rVV10 can give a metal moments that are too large, or that the real one lacks, and can choose the wrong order."], "values": {"is_altermagnet": false, "largest_spin_moment_within_a_sphere_μB": 3.54}, "structure": {"cell": {"a": 8.588, "b": 3.914, "c": 8.521, "beta": 108.85}, "sites": [["Y", "2e", 0.0767, 0.25, 0.2191], ["Y", "2e", 0.3191, 0.25, 0.9215], ["Y", "2e", 0.6601, 0.25, 0.4147], ["Mn", "2e", 0.0634, 0.25, 0.5827], ["Te", "2e", 0.6264, 0.25, 0.7744]], "relaxed_in": "r²SCAN+rVV10", "starting_structure": "a calculated one from the Alexandria database"}, "ground_state": {"method": "r²SCAN+rVV10", "program": "dft", "energy_above_hull_meV_per_atom": 38, "magnetic_order": "antiferromagnetic"}, "notes_on_the_results": {"notes": ["In the calculated order, spins are opposed in all of the Mn–Mn pairs at 2.45 Å. The real crystal's pattern can be another.", "It isn't an altermagnet, since a translation takes one spin's atoms to the other's, which makes the two spins' bands the same at every k-point. None of the orders that were searched is one."]}}